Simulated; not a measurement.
{"formula": "MgScZrS4", "space_group": "Imma", "property": "band gap", "method": {"name": "HSE06, without phonons or spin–orbit coupling", "program": "dft", "known_error": "In our tests HSE06 closed several narrow gaps, of up to 0.3 eV, and an optical one of 0.75 eV. A zero can also be false where the real crystal has a lower symmetry."}, "notes": ["The calculation keeps the crystal's symmetry, so it could miss a gap that needs orbitals or charges to order, or atoms to pair."], "values": {"band_gap_eV": 0.0}, "structure": {"cell": {"a": 7.399, "b": 7.638, "c": 10.718}, "sites": [["Mg", "4e", 0, 0.25, 0.6262], ["Sc", "4a", 0, 0, 0], ["Zr", "4c", 0.25, 0.25, 0.25], ["S", "8h", 0, 0.0101, 0.2423], ["S", "8i", 0.2368, 0.25, 0.0083]], "relaxed_in": "r²SCAN", "starting_structure": "a calculated one from the Alexandria database"}, "ground_state": {"method": "r²SCAN", "program": "dft", "energy_above_hull_meV_per_atom": 47, "band_gap_eV": 0.0, "magnetic_order": "none"}, "run_times": {"this_property": ["HSE06 single point with band energies (14 atoms, 48 k-points, bands at 5 k-points): 25 s on 16 vCPUs (AMD EPYC)."]}}